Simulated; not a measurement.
{"formula": "Ba2ZrO4", "space_group": "I4/mmm", "property": "electronic permittivity and Born charges", "method": {"name": "HSE06 perturbation theory, with the ions held, on the structure from r²SCAN", "program": "dft", "known_error": "In our tests of HSE06 on 19 crystals without moments, the electronic permittivity was typically 2% from the measured one, and at worst 35% too low."}, "notes": ["The indices and the reflectance, at normal incidence, hold well below the gap and above the vibrations, and the polarisability is by Clausius and Mossotti's relation. A single permittivity is a mean over directions, and the single index and the reflectance follow from the mean electronic permittivity. The principal indices are listed lowest first, and the birefringence is their spread.", "Tensors have x along a and y in the plane of a and b, and a Born tensor is that of the atom at its site's listed position, with a row for each direction of the field. An element's sites are numbered in the structure's order.", "The structure's stability wasn't tested in HSE06.", "The remaining notes are on the crystal's structure and ground state.", "The gap in r²SCAN is typically 20 to 30% too narrow, by our tests."], "structure": {"cell": {"a": 4.196, "c": 13.475}, "sites": [["Ba", "4e", 0, 0, 0.3526], ["Zr", "2a", 0, 0, 0], ["O", "4c", 0, 0.5, 0], ["O", "4e", 0, 0, 0.1572]], "relaxed_in": "r²SCAN", "starting_structure": "a calculated one from the Materials Project"}, "values": {"electronic_permittivity": 3.94, "refractive_index": 1.98, "principal_refractive_indices": [1.975, 1.975, 2.002], "birefringence": 0.027, "reflectance_below_the_gap": 0.109, "electronic_polarisability_Å3_per_formula_unit": 14.0, "electronic_permittivity_tensor": [[3.9, 0, 0], [0, 3.9, 0], [0, 0, 4.01]], "born_charges_e": [{"site": "Ba", "mean": 2.67, "tensor": [[2.53, 0, 0], [0, 2.53, 0], [0, 0, 2.95]]}, {"site": "Zr", "mean": 5.51, "tensor": [[5.71, 0, 0], [0, 5.71, 0], [0, 0, 5.11]]}, {"site": "O1", "mean": -2.78, "tensor": [[-2.05, 0, 0], [0, -4.5, 0], [0, 0, -1.79]]}, {"site": "O2", "mean": -2.65, "tensor": [[-2.11, 0, 0], [0, -2.11, 0], [0, 0, -3.72]]}]}, "ground_state": {"method": "r²SCAN", "program": "dft", "energy_above_hull_meV_per_atom": 0, "magnetic_order": "none"}, "run_times": {"this_property": ["HSE06 single point (7 atoms, 32 k-points): 8 s on 16 vCPUs (AMD EPYC).", "HSE06 DFPT permittivity and Born charges with their ground state, 2 runs (7 atoms): 91 s (32 k-points) and 2.6 min (147 k-points) on 16 vCPUs.", "Together these used 69 vCPU-minutes."]}}